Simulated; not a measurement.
{"formula": "CsRbPdS2", "space_group": "Imm2", "property": "spin–orbit splittings at the band edges", "method": {"name": "r²SCAN with spin–orbit coupling", "program": "dft", "known_error": "In our tests on 11 semiconductors with no atom heavier than tellurium, r²SCAN's split-off energies were typically 5% under the measured ones (in Carrier and Wei, arXiv:cond-mat/0403409), while its gaps are usually too narrow, and its spin splittings have had only one test against measurement (Sakano et al., arXiv:1205.3005)."}, "notes": ["The bands, and so the gap, were made self-consistent with spin–orbit coupling, with no atom moved.", "Coordinates of k are in the reciprocal axes of the conventional cell.", "The remaining notes are on the crystal's structure and ground state.", "The gap in r²SCAN+rVV10 is typically 20 to 30% too narrow, by our tests."], "caution": "Some of these results are doubtful; see the notes after them.", "values": {"r²SCAN_gap_without_the_coupling_eV": 1.3, "r²SCAN_gap_with_the_coupling_eV": 1.29, "valence_top_at": "Γ", "conduction_bottom_at": "near k = (0.28, 0.53, 0)", "valence_spin_splitting_meV": 0, "valence_spin_splitting_coefficient_α_eV_Å": 0.06, "conduction_spin_splitting_meV": 8}, "structure": {"cell": {"a": 3.671, "b": 7.409, "c": 10.054}, "sites": [["Cs", "2a", 0, 0, 0], ["Rb", "2a", 0, 0, 0.3803], ["Pd", "2b", 0, 0.5, 0.1885], ["S", "4d", 0, 0.2065, 0.6886]], "relaxed_in": "r²SCAN+rVV10", "starting_structure": "a calculated one from the Open Quantum Materials Database"}, "ground_state": {"method": "r²SCAN+rVV10", "program": "dft", "energy_above_hull_meV_per_atom": 10, "magnetic_order": "none"}, "notes_on_the_results": {"notes": ["r²SCAN's gap with the coupling, 1.29 eV, is well under HSE06's with spin–orbit coupling, 2.20, which can make the spin splittings many times too large.", "Without the coupling, neither edge is a threefold level that lies clear of the other bands, so no split-off energy is given.", "Spins at the valence edge: the band's two branches lie within 1 meV of each other. Near Γ they part by 2αk, with a linear coefficient α of 0.06 eV Å along [0 1 0] and next to nothing across it. The spins keep mostly to one axis, along [1 0 0]. Their component along it makes up 96% of their squared length, with each direction of k weighted by its splitting squared. Rashba's pattern makes up 70% of the spins' squared length, with the same weights.", "Spins at the conduction edge: the band's two branches lie 7.7 meV apart. The edge is a valley away from the k-points at which time reversal makes them meet, so it has no linear coefficient."]}, "run_times": {"this_property": ["r²SCAN single point, 2 runs (5 atoms): 8 s (72 k-points) and 16 s (288 k-points) on 4 vCPUs (Intel Xeon).", "r²SCAN single point with band energies, 2 runs (5 atoms, 72 k-points): 11 s (bands at 32 k-points) and 17 s (bands at 94 k-points) on 4 vCPUs (Intel Xeon).", "r²SCAN+SOC single point with band energies (5 atoms, 72 k-points, with a search for the band edges over many further k-points): 12 s on 16 vCPUs (Intel Xeon).", "Together these used 6.7 vCPU-minutes."]}}